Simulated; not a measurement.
{"formula": "Bi14Mo5O36", "space_group": "C2", "property": "point defect", "of": {"defect": "interstitial H"}, "method": {"name": "r²SCAN supercell at one k-point, searched from several starting structures in PBEsol, corrected for its size, and set against HSE06's band edges", "program": "VASP 6.6.1, with our DFT code for the band edges and the permittivity, and pydefect 0.10.1 for the correction", "known_error": "This sort of defect wasn't checked systematically, but donors' levels deeper than 0.1 eV were 0.4 eV from measured ones on average, and anion vacancies' 0.6 eV; formation energies were 0.5 eV off for Schottky and Frenkel pairs, nearly all in halides, and a like calculation of neutral oxygen vacancies was 0.8 eV off."}, "notes": ["Charges from +1 to −3 were calculated, in a supercell of 110 atoms whose images lie 10.4 Å apart. There, at one mean-value k-point, away from Γ, VASP relaxed 18 defect structures with PBEsol, and then, with r²SCAN, the best at each charge that the defect held. A relaxation stops, often at its first step in the second functional, once it is predicted to gain under 4 meV more in the first or 8 meV in the second, and that gain is counted. One that runs out of steps may have up to 50 meV left. The size correction (after Kumagai and Oba) uses a static permittivity of 28 to 43 by axis.", "A charge more negative than −1 would be unusual for this defect, and isn't counted. Its last electrons may be trapped on the host's atoms beside it. Whether a charge more negative than −1 is stable isn't known, since that turns on an energy that this method can't give."], "caution": "Some of these results are doubtful; see the notes after them.", "structure": {"cell": {"a": 34.482, "b": 5.665, "c": 8.664, "beta": 99.48}, "sites": [["Bi", "4c", 0.0263, 0, 0.327], ["Bi", "4c", 0.0518, 0.5, 0.6067], ["Bi", "4c", 0.1049, 0.4772, 0.2676], ["Bi", "4c", 0.1301, 0.9735, 0.557], ["Bi", "4c", 0.1805, 0.0077, 0.2252], ["Bi", "4c", 0.2101, 0.5616, 0.5322], ["Bi", "4c", 0.2414, 0.0032, 0.8111], ["Mo", "2a", 0, 0.4906, 0], ["Mo", "4c", 0.0813, 0.9862, 0.94], ["Mo", "4c", 0.1611, 0.5157, 0.9007], ["O", "2b", 0, 0.2136, 0.5], ["O", "2b", 0, 0.7106, 0.5], ["O", "4c", 0.0137, 0.3199, 0.8451], ["O", "4c", 0.0393, 0.6707, 0.0896], ["O", "4c", 0.0451, 0.8552, 0.7942], ["O", "4c", 0.0683, 0.1389, 0.1049], ["O", "4c", 0.0733, 0.2666, 0.4287], ["O", "4c", 0.0764, 0.7555, 0.4466], ["O", "4c", 0.1052, 0.1895, 0.8351], ["O", "4c", 0.1181, 0.7768, 0.0165], ["O", "4c", 0.1282, 0.6139, 0.7291], ["O", "4c", 0.1497, 0.2128, 0.3777], ["O", "4c", 0.1525, 0.7272, 0.3924], ["O", "4c", 0.1559, 0.3711, 0.0839], ["O", "4c", 0.1918, 0.3157, 0.819], ["O", "4c", 0.195, 0.7467, 0.9577], ["O", "4c", 0.198, 0.9095, 0.6251], ["O", "4c", 0.2317, 0.7313, 0.3422], ["O", "4c", 0.2329, 0.2142, 0.3064]], "relaxed_in": "r²SCAN", "starting_structure": "a calculated one from the Materials Project"}, "values": {"host_band_gap_eV": 3.64, "stable_charges": [1, 0, -1], "further_charges_may_be_stable": true, "transition_levels": [{"charges": "+1/0", "above_valence_band_eV": 2.83, "below_conduction_band_eV": 0.81}, {"charges": "0/-1", "above_valence_band_eV": 2.83, "below_conduction_band_eV": 0.81}], "formation_energy_with_fermi_level_at_valence_band_top_eV": {"+1": -1.53, "0": 1.3, "-1": 4.13}, "formation_energy_with_fermi_level_in_mid_gap_eV": 0.29, "growth_for_these_energies": {"favours_the_defect": "most", "chemical_potentials_from_elements_at_0_K_eV": {"H": -0.71}, "in_equilibrium_with": ["H₂ gas at 1000 K and 1 bar"]}, "unpaired_electrons": {"+1": 0, "0": 1, "-1": 0}, "capture_of_a_carrier": {"charge_before": 0, "captures": "hole", "zero_phonon_line_eV": 2.83, "relaxation_energy_eV": 0.94, "mean_phonon_energy_meV": 69, "huang_rhys_factor": null, "classical_barrier_to_nonradiative_capture_eV": 0.96, "emission_peak_if_radiative_eV": 1.89, "emission_width_at_300_K_eV": 0.64}}, "ground_state": {"method": "r²SCAN", "program": "our DFT code", "energy_above_hull_meV_per_atom": 1, "magnetic_order": "none"}, "notes_on_the_results": {"notes": ["Aligned by the mean electrostatic potential, HSE06's valence-band top lies 0.49 eV below r²SCAN's, and its conduction-band bottom 0.30 eV above r²SCAN's, whose gap is 2.84 eV with the supercell's settings. These values leave out spin–orbit coupling, which narrows the ground state's gap by 0.10 eV. Unless it is said below, a deep level stays put while those edges move, so its depth changes by that edge's shift.", "At a charge of +1, it has 1 O at 0.98 Å. At a charge of 0, with one unpaired electron and 74% of the atoms' spin on one Mo, it has 1 O at 0.98 Å. At a charge of −1, it has 3 Bi at 2.12 to 2.58 Å and 1 O at 2.45 Å. At a charge of −2, with one unpaired electron and 72% of the atoms' spin on one Mo, it has 3 Bi at 2.12 to 2.49 Å and 1 O at 2.43 Å.", "At a charge of −3 it or the atoms near it can rearrange, but the best such structure that was found misses being stable by 0.60 eV where it comes nearest: it has 3 Bi at 2.18 to 2.32 Å and 1 O at 2.44 Å.", "At a charge of 0 the defect can capture a hole from the valence-band top, which frees 2.83 eV. The atoms then move, by 8.3 amu^½ Å in mass-weighted distance, and give 0.94 eV to phonons, so the emission peaks at 1.89 eV. Of that relaxation, 0.19 eV is the correction for the cell's size, mostly for the ions' polarisation beyond it. The motion and its forces are only those within the cell. By the forces that set off that motion, the phonons' mean energy is 69 meV, and so the Huang–Rhys factor is 13. That makes the band 0.60 eV wide at half its height in the cold, and 0.64 eV at 300 K. The two states' parabolas cross 0.96 eV up, which is the classical barrier to capture without light. Any error in HSE06's gap passes into these energies. Stiff modes rule the phonons' mean energy, and far softer ones the atoms' motion, so that Huang–Rhys factor can't be trusted. The hole is taken from its band's edge, though by this method it first traps itself in this crystal, by 0.51 eV, which would lower the zero-phonon line by as much. In our tests in GaN, this method's emission peaks were 0.15 to 0.9 eV too low.", "These numbers aren't settled, and are only for information. With the Fermi level at the valence-band top, the formation energy came out at 7.36 eV at a charge of −2 and 11.59 eV at −3. Counted from the valence-band top, the runs put the level (−1/−2) at 3.23 eV.", "H₂ is taken as no richer than at 1000 K and 1 bar, and all else is at 0 K. Steam and hydrogen's other gaseous compounds are counted only as solids at 0 K, so in a crystal that hydrogen reduces easily the true formation energy is higher. With the Fermi level less than 1.53 eV above the valence-band top its energy is below zero, so it would form until it had pushed the Fermi level back.", "By this method, the last electron at a charge of −1 is bound hardly more deeply, if at all, than one that traps itself in the perfect crystal, which gains 0.77 eV with its self-interaction avoided. So it may belong or pass to the host, and that charge may not be stable. The charge 0 is stable by only 0.01 eV, which is within this method's error, so it may not be stable at all. Only its likeliest places were calculated, so a lower one may have been missed. Only the nearest neighbours are listed, so longer bonds may be left out. In such a compound of Bi and Mo, HSE06's gap may be too wide as well as too narrow, and the levels' depths err with it. The edges' error also passes into the formation energies of charged states, and of those with a shallow or localised carrier.", "The remaining notes are on the crystal's structure and ground state.", "Without spin–orbit coupling, a wide gap in r²SCAN of an oxide of Bi is typically within about 10% of the measured edge of absorption."]}, "run_times": {"this_property": ["Our DFT code, r²SCAN single point (55 atoms, 60 k-points): 52 s on 16 vCPUs (AMD EPYC).", "Our DFT code, HSE06 single point with band energies (55 atoms, 15 k-points, bands at 6 k-points): 11 min on 32 vCPUs (AMD EPYC).", "Our DFT code, r²SCAN single point with band energies (55 atoms, 25 k-points, bands at 4 k-points): 28 s on 16 vCPUs (AMD EPYC).", "Our DFT code, r²SCAN DFPT Γ-point phonons, permittivity and Born charges with their ground state (55 atoms, 25 k-points, further k-points of its own for the field's response): 16 min on 16 vCPUs (AMD EPYC).", "pydefect, finite-size charge corrections, 22 runs: 1 to 4 s each on 4 vCPUs (AMD EPYC), summing to 58 s.", "Its runs, timed or not, include those on the perfect crystal, and any on an element, but not those behind its hull of competing phases."]}}